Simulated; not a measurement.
{"formula": "Ag2BiO3", "space_group": "Pnn2", "property": "band gap", "method": {"name": "HSE06, without phonons or spin–orbit coupling, but for the values that name the coupling", "program": "dft", "known_error": "In our tests on 80 compounds of Cu or Ag, HSE06 missed the measured gap by 0.35 eV on average, and was usually too narrow."}, "notes": ["The change that spin–orbit coupling makes to the gap is from HSE06 made self-consistent with it.", "Coordinates of k are in the reciprocal axes of the conventional cell."], "values": {"band_gap_eV": 1.58, "gap_type": "direct", "valence_top_at": "zone-boundary point k = (0.5, 0.5, 0.5)", "conduction_bottom_at": "zone-boundary point k = (0.5, 0.5, 0.5)", "least_direct_gap_eV": 1.58, "band_gap_with_spin_orbit_eV": 1.52, "least_direct_gap_with_spin_orbit_eV": 1.52}, "measured": ["The measured optical gap is about 1.25 eV, at an unstated temperature, by spectroscopic ellipsometry, on a polycrystal, taken here to be of the form with space group Pnn2 (Oudah et al., arXiv:2106.09075, 2021).", "A measured optical gap includes the effect of vibrations, which usually narrow it, by as much as 1 eV in the widest gaps. The exciton's binding lowers it too, and only some calculations include that. It can lie above a calculated one where the gap is indirect or forbidden, or where it is read from a Tauc plot, which depends on the kind of transition that is assumed.", "Measured: band gap 1.25 eV (orthorhombic Pnn2, ceramic, spectroscopic ellipsometry)."], "structure": {"cell": {"a": 6.041, "b": 6.302, "c": 9.594}, "sites": [["Ag", "4c", 0.0278, 0.2466, 0], ["Ag", "4c", 0.2467, 0.4989, 0.257], ["Bi", "2a", 0, 0, 0.3555], ["Bi", "2b", 0, 0.5, 0.646], ["O", "4c", 0.1086, 0.7862, 0.5076], ["O", "4c", 0.1738, 0.8156, 0.1969], ["O", "4c", 0.197, 0.6786, 0.8187]], "relaxed_in": "r²SCAN", "starting_structure": "a measured one from the Crystallography Open Database"}, "ground_state": {"method": "r²SCAN", "program": "dft", "energy_above_hull_meV_per_atom": 0, "band_gap_eV": 0.97, "band_gap_with_spin_orbit_eV": 0.93, "magnetic_order": "none"}, "notes_on_the_results": {"notes": ["The remaining notes are on the crystal's structure and ground state.", "The crystal's relaxation began in space group Pc with 24 atoms in the primitive cell, and ended within 0.03 Å of the higher symmetry of space group Pnn2."]}, "run_times": {"this_property": ["HSE06 single point with band energies (24 atoms, 54 k-points, bands at 9 k-points): 1.7 min on 32 vCPUs (AMD EPYC).", "HSE06 single point with band energies (24 atoms, 12 k-points, bands at 1 k-point): 52 s on 16 vCPUs (AMD EPYC).", "HSE06+SOC single point with band energies (24 atoms, 12 k-points, bands at 1 k-point): 3.9 min on 32 vCPUs (AMD EPYC).", "Together these used 3.3 vCPU-hours."]}}